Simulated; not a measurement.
{"formula": "Ba2Mo15Se19", "space_group": "R-3c", "property": "orbital make-up of the electronic states", "method": {"name": "r²SCAN, with Löwdin's projections of the states", "program": "our DFT code", "known_error": "In our tests on 61 crystals, our DFT code and VASP agreed within 0.05 eV on a centre and 1 point on a share nine times in ten, but another choice of orbitals often changes a share by 10 to 60% of itself, and typically moves a centre by 0.1 eV, or by 0.3 for an early metal's d and 0.7 for a metal's p."}, "notes": ["Our DFT code projects the states on free atoms' orbitals, made orthogonal by Löwdin's method, and our own script averages over energy, so counts and shares are approximate.", "A shell's centre is the mean energy of the middle 80% of its filled states, over all its element's atoms, and its marks are the means around their 10% and 90% points. Its count includes its share of the bonds, so a formally empty shell has one too.", "Energies are from the Fermi level, and states are counted down to −17 eV. A shell may have gaps between its marks, so its centre is a mean and needn't be a level. Weight in a distant band can pull a mark far out, and the centre too.", "Densities of states are of both spins, and are converged to about 5%, except beside narrow peaks and in dips. Those at the Fermi level are averaged over about 0.1 eV, so beside a steep edge they take in its tail.", "The rest of the states lies in shells that aren't named, such as most elements' outer s, or in no orbital, as between the atoms. Most metals' empty p shells aren't projected on, so their neighbours' counts and shares take in part of that weight.", "The empty d shell of Ba is projected on for the shares, and not for the counts.", "The d shell of Ba is wide enough to take in part of the neighbours' states, so its weight at the Fermi level can be too high.", "These states are calculated without spin–orbit coupling, which would split Ba 5p and Se 4p."], "structure": {"cell": {"a": 9.937, "c": 57.814}, "sites": [["Ba", "12c", 0, 0, 0.1162], ["Mo", "18e", 0.1554, 0, 0.25], ["Mo", "36f", 0.0091, 0.1553, 0.7112], ["Mo", "36f", 0.0163, 0.1615, 0.9809], ["Se", "12c", 0, 0, 0.0544], ["Se", "12c", 0, 0, 0.1757], ["Se", "18e", 0.6964, 0, 0.25], ["Se", "36f", 0.0145, 0.3821, 0.684], ["Se", "36f", 0.0164, 0.3745, 0.9529]], "relaxed_in": "r²SCAN", "starting_structure": "a calculated one from the Materials Project"}, "values": {"filled_shells": {"Ba 5p": {"electrons_per_atom": 6.0, "centre_eV": -13.97, "lower_mark_eV": -14.3, "upper_mark_eV": -13.2}, "Mo 4d": {"electrons_per_atom": 5.2, "centre_eV": -2.4, "lower_mark_eV": -5.8, "upper_mark_eV": -0.5}, "Se 4p": {"electrons_per_atom": 4.5, "centre_eV": -3.18, "lower_mark_eV": -5.1, "upper_mark_eV": -1.0}}, "states_at_the_fermi_level_per_eV_per_atom": 0.52, "mean_states_per_eV_per_atom_in_ranges_from_the_fermi_level": {"−1.5 to 0 eV": 0.83, "−0.3 to 0 eV": 0.45, "0 to 0.3 eV": 0.37, "0 to 1.5 eV": 0.12}, "shares_at_the_fermi_level_percent": {"Mo 4d": 63, "Se 4p": 33, "Ba 5d": 1, "the rest": 4}, "states_at_the_fermi_level_per_eV_per_atom_of_its_element": {"Ba 5d": 0.082, "Mo 4d": 0.79, "Se 4p": 0.33}}, "ground_state": {"method": "r²SCAN", "program": "our DFT code", "energy_above_hull_meV_per_atom": 0, "magnetic_order": "none"}, "notes_on_the_results": {"notes": ["Within 1.5 eV of the Fermi level the density of states, per eV and atom and averaged over about 0.1 eV, is highest (1.14) at −0.85 eV. Unaveraged, it is under 0.002, as in a gap or a very light band, from about +0.12 to +0.92 eV.", "The remaining notes are on the crystal's structure and ground state.", "The ground state's Fermi level lies about 0.1 eV below a gap of about 0.8 eV, with 8 holes between them for every 72 atoms."]}, "run_times": {"this_property": ["Our DFT code, r²SCAN single point with density of states, 2 runs (72 atoms, 4×4×4 k-mesh, 8×8×8 k-mesh for the density of states): 17 to 26 min each on 16 vCPUs (Intel Xeon).", "Of these, the runs added for the analysis of the shells (methods run: r²SCAN) used 6.8 vCPU-hours.", "Of these, the runs added for the analysis of the Fermi level (methods run: r²SCAN) used 4.6 vCPU-hours.", "A calculation may also rest on runs that weren't added for it."]}}